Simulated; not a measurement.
{"fragment": "WBr5", "formula": "WBr5", "covered_by": "Cl*, 8 in the cell, or 6.4 a nm²", "face": "tetragonal WSi₂(112)", "about": "Part of a network of reactions for the thermal atomic layer deposition of WSi2 on itself. The slab was cut from the crystal at rev-vdW-DF2's lattice (a = 3.226, c = 7.858 Å), and is 8.4 Å thick, with its lowest 57% of atoms held and Si outermost. In rev-vdW-DF2 it had the lowest surface energy of 19 endings of 9 low-index faces that aren't polar, each in its smallest cell, at chemical potentials midway between those of the film's equilibria with its two neighbouring solids. In rev-vdW-DF2's tests of this slab with Cl, CO and an adatom, a finer k-mesh than the energies' moved an energy of adsorption by up to 0.005 eV (0.3%), a wider cell (where the site was the same) by 0.04 eV (2.4%), and more held layers by 0.09 eV (5.5%), where the percentages are of those energies' mean size. Its outer atoms shift off their symmetric places, in patterns that lie within 0.02 eV a cell of one another. The film is taken to be this form of the crystal, though it may grow in another, or be amorphous.", "method": "Plane-wave PAW DFT in our DFT code. rev-vdW-DF2 made the structures and vibrations, from starts that learned potentials proposed, and r²SCAN+rVV10, optB88-vdW and RPBE are single points on those structures. optB88-vdW is close kin to rev-vdW-DF2, so their agreement shows little. RPBE has no dispersion, so it binds large fragments too weakly, to the slab and to each other. A star marks what is adsorbed. Energies are electronic, with no zero-point energy unless they say so. PET-MAD ran with D3 dispersion. The slab is W24Si60, with its lowest 48 atoms held, in a cell of 1.24 nm² by 30 Å, with a dipole correction. Its k-mesh is 2×2 shifted for structures and 3×3 for energies, which are extrapolated from a Gaussian smearing of 0.2 eV. Each energy had a search for lower electronic states. rev-vdW-DF2's also tested for a magnet, and the other methods have spin only where it found one. In a bond or a structure the slab's atoms are marked (s) and the layer's (l), and z is from the slab's highest atom under the layer alone. Atoms count as bonded within 1.22 times the sum of their covalent radii plus 0.1 Å, and hollows of different stacking aren't told apart. Wavenumbers are with the slab held still, so by the reduced mass the stretch of a bond to one of its atoms is too low, by up to about half where that atom is much the lighter. The layer is held still too, so the stretch of a heavy atom's bond to one of its light atoms can be several times too low. The layer's copies are spectators, and whatever the equation names is added to them. Every structure has that same count, which stay whole on the slab but are arranged anew, and its energy is taken against the layer alone, as its own search arranged it, which needn't be the lowest way. What is added can squeeze the spectators into the rest of a small cell, which can cost more than on a wide face at this coverage. Only a metal atom that is added, bare or in a complex, may bond to spectators, and not if one of its ligands is their like. Any other bond to one counts as another species, and so as another step. Whether such a layer would form, or last at a process's temperature, isn't tested here.", "the_layer_alone_in_rev-vdW-DF2": {"copies_by_their_bonds": {"Cl to 1 Si": 6, "Cl to 1 Si and 1 W": 2}, "it_rebuilds_the_face": "It moves atoms of the slab by up to about 1.3 Å."}, "known_errors": ["Against 9 binding energies of H, O and small molecules on Ru, Rh and Ir, derived from measurements, the mean absolute error was 0.33 eV (29% of the mean size) in rev-vdW-DF2, 0.49 (43%) in r²SCAN+rVV10, 0.33 (29%) in optB88-vdW and 0.29 (25%) in RPBE. In rev-vdW-DF2, all of them were too strong. RPBE's error is mostly that of NH₃ and two alkanes, which it binds too weakly or not at all. In rev-vdW-DF2, 7 differences between them of over 0.2 eV (0.61 on average) were 25% off, and 100% had the right sign. So rev-vdW-DF2 missed our pass mark (0.2 eV and 25%, with differences under 50% off and 85% right in sign). Trends between faces are barely tested. No measured case had a halogen, a precursor or a large ligand, or was on Mo or a compound.", "In all 26 whole reactions that were checked against tabulated enthalpies (of metal halides, carbonyls and RuO₄), all four methods put the way from the gaseous precursor to the film too far uphill, by a mean 1.6 to 1.9 eV a molecule (47% to 57% of the mean size). Their spread doesn't show this error, and how it's shared among the steps is unknown.", "That check is of clean faces. Among spectators only two values were checked, water's binding among O on Ru and CO's barrier to burning among O on Rh (with 0.44 of a layer, against the measured 0.5), and the mean absolute error was 0.18 eV (20% of the mean size) in rev-vdW-DF2, 0.33 (37%) in r²SCAN+rVV10, 0.18 (21%) in optB88-vdW and 0.27 (30%) in RPBE. These are too few for a pass.", "A lower arrangement may exist. A fragment that is no step's reactant has seldom had such a start.", "Of 161 random states and tops on covered faces, a search twice as long from another seed found one lower by over 0.1 eV for 29 (18%), by 1.12 eV at most, and only a higher one for 25. It found one for 1 of the 2 that had none.", "In 14 random cases with no spin in the narrower cells, VASP's r²SCAN+rVV10 gave the saddles' heights over their two ends within 0.008 eV of this program's on average (1.0% of their mean size), and 0.04 eV at worst."], "search": "The learned potential PET-MAD relaxed 112 starts, and then 192 changes to the lowest. The starts brought the free molecule down onto the layer or into a hole in it, or took its poses from the clean face, so a lower form may lie behind a barrier. Some were set aside, as a spectator rose out of contact with the slab (6 starts); one of the slab's atoms left its site (4 starts); it broke up (3 starts). Another learned potential relaxed the lowest again. DFT relaxed 6 of the proposed structures.", "reaction": "WBr5(g) → WBr5*", "its_energy_eV": {"covered": {"rev-vdW-DF2": -0.69, "r²SCAN+rVV10": -0.77, "optB88-vdW": -0.86, "RPBE": 0.96, "range": "1.82 eV, 222% of their mean size (0.17 eV without RPBE)", "signs": "differ, but only by RPBE's"}, "clean": {"rev-vdW-DF2": -3.42, "r²SCAN+rVV10": -3.75, "optB88-vdW": -3.39, "RPBE": -1.75}}, "rise_from_the_clean_face_eV": {"rev-vdW-DF2": 2.73, "r²SCAN+rVV10": 2.99, "optB88-vdW": 2.53, "RPBE": 2.71, "range": "0.46 eV, 17% of their mean size (0.46 eV without RPBE)", "signs": "agree"}, "entrance": {"about": "A rough estimate of what it costs to get through the layer. PET-MAD pressed the molecule through the layer onto the slab and lifted it off in several ways, and DFT relaxed only the highest point of the lowest one or two, with the height of its centre held and springs that keep its bonds from stretching far, which can raise it. A point whose layer then moved by over 0.8 Å is passed over, so the easiest way in may be lower. It lay 2.5 Å from the slab. That is no saddle, it includes any rearranging of the layer, and the factor has no entropy.", "above_the_free_molecule_eV": {"rev-vdW-DF2": 0.19, "r²SCAN+rVV10": 0.5, "optB88-vdW": 0.09, "RPBE": 2.7, "range": "2.61 eV, 300% of their mean size (0.41 eV without RPBE)", "signs": "agree"}, "°C": [200, 300, 400], "log10_Boltzmann_factor": {"rev-vdW-DF2": [-2.1, -1.7, -1.4], "r²SCAN+rVV10": [-5.4, -4.4, -3.8], "optB88-vdW": [-1.0, -0.8, -0.7], "RPBE": [-28.8, -23.8, -20.2], "range": [27.8, 23.0, 19.5], "range_without_RPBE": [4.4, 3.6, 3.1]}}, "in_rev-vdW-DF2": {"bonded": "Br to 1 Si (×2); W to a spectator's Cl", "bonded_on_the_clean_face": "W to 2 Si and 1 W; Br to 1 Si (×4)", "bonds_to_the_slab_Å": {"Br2–Si(s)": [2.42], "Br3–Si(s)": [2.44]}, "own_bonds_Å": {"W1–Br2": 2.74, "W1–Br3": 2.65, "W1–Br4": 2.42, "W1–Br5": 2.43, "W1–Br6": 2.42}, "bader_charge_e": -0.4, "bader_charges_e": {"W1": 1.64, "Br2": -0.51, "Br3": -0.48, "Br4": -0.35, "Br5": -0.36, "Br6": -0.35}, "work_function_eV": {"the_layer_alone": 5.46, "with_it": 5.54}, "moment_of_the_cell_μB": 1.79, "to_the_nearest_spectators_Å": ["W1–Cl(l) 2.50", "Br2–Cl(l) 3.53", "Br3–Cl(l) 3.54"], "structure_Å": "W1 0.00 0.00 3.45; Br2 -1.35 -1.59 1.67; Br3 -0.56 2.06 1.87; Br4 1.36 1.42 4.86; Br5 0.77 -2.09 4.42; Br6 -2.11 0.30 4.59; Si(s) -1.37 -1.13 -0.71; Si(s) 1.00 1.31 0.14; Cl(l) 1.82 -0.11 1.74; Cl(l) -4.53 -0.05 1.68; Cl(l) 2.54 2.88 0.37"}, "notes": ["WBr5* is bound differently on the clean face (W to 2 Si and 1 W; Br to 1 Si (×4)), so the two faces' values are of unlike states."], "doubts": ["Some of these results are doubtful; see the notes after them."], "notes_on_the_results": {"doubts": ["WBr5*, with the layer, moves an atom of the slab by about 1.74 Å, so it doesn't simply lie on the face as that was cut."]}, "run_times": ["a search for a fragment's layers with the learned potential PET-MAD (102 atoms): 2,910 s on 16 vCPUs (AMD EPYC).", "anneals by molecular dynamics, and relaxations with a learned potential, and not DFT (92 atoms): 104 s on one shared H100.", "relaxations with a learned potential, and not DFT, 2 runs (92 to 98 atoms): 2 to 3 s each on one shared H100.", "rev-vdW-DF2 relaxation of a slab in our DFT code, 11 runs (92 to 98 atoms): 60 to 454 s each on 16 vCPUs (AMD EPYC, Intel Xeon).", "rev-vdW-DF2 single point on a slab in our DFT code, with a search for lower electronic states, 8 runs (92 to 98 atoms): 25 to 503 s each on 16 vCPUs (AMD EPYC, Intel Xeon).", "a search for a fragment's poses with the learned potential PET-MAD (90 atoms): 1,563 s on 16 vCPUs (Intel Xeon).", "a search for a fragment's poses among spectators with the learned potential PET-MAD (98 atoms): 1,740 s on 16 vCPUs (AMD EPYC).", "r²SCAN+rVV10 single point on a slab in our DFT code, with a search for lower electronic states, 4 runs (92 to 98 atoms): 133 to 697 s each on 16 vCPUs (AMD EPYC, Intel Xeon).", "optB88-vdW single point on a slab in our DFT code, with a search for lower electronic states, 4 runs (92 to 98 atoms): 37 to 305 s each on 16 vCPUs (AMD EPYC, Intel Xeon).", "RPBE single point on a slab in our DFT code, with a search for lower electronic states, 4 runs (92 to 98 atoms): 40 to 306 s each on 16 vCPUs (AMD EPYC, Intel Xeon).", "rev-vdW-DF2 force constants of an adsorbate by finite differences in our DFT code (98 atoms): 1,188 s on 16 vCPUs (Intel Xeon).", "rev-vdW-DF2 relaxation with a molecule's height held in our DFT code, with the learned potential PET-MAD choosing the steps, 2 runs (98 atoms): 101 to 109 s each on 16 vCPUs (AMD EPYC)."]}